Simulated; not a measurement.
{"formula": "Ce3CCl5", "space_group": "C2/c", "property": "electric field gradients and quadrupole couplings", "method": {"name": "r²SCAN+U (U = 1 eV on Ce)", "program": "dft", "known_error": "In our tests on 74 crystals, none a known magnet or with a U, 83 quadrupole couplings lay typically 10% from the measured ones, but small ones can be far off, and in four salts with nearly degenerate d orbitals Fe's Mössbauer splittings were mostly 1.6 to 3 times too large."}, "notes": ["The gradients are for atoms at rest. Vzz is the tensor's principal value of largest size. A coupling is the size of eQVzz/h, for the isotope's tabulated quadrupole moment Q (Stone, IAEA, INDC(NDS)-0833, 2021). A site's number counts its element's sites in the structure's order.", "Spin–orbit coupling is left out, which can move the gradients at and beside Ce. In our tests it moved some heavy elements' by next to nothing, and Bi's in Bi₂Se₃ by over half.", "The gradients are those of the magnetic state, whose order, uneven filling of the orbitals or slight distortion can give a site a gradient or an asymmetry that the structure's symmetry forbids. Where it makes a site's atoms differ, the largest is given. An NQR line leaves out the hyperfine field of that order, which would split it.", "The remaining notes are on the crystal's structure and ground state.", "In our tests on UO₂, CeO₂ and CeF₃, the gap in r²SCAN+U was about 1 to 3 eV too narrow (against the measured gaps in Chen and Kaltsoyannis, J. Phys. Chem. C 126, 11426, 2022; Lukens et al., Chemical Science, 2023; and Itoh et al., Journal of Luminescence, 2009).", "r²SCAN+U can choose the wrong magnetic order, or give one to a crystal that really has none."], "caution": "Some of these results are doubtful; see the notes after them.", "values": {"sites": {"Ce1": {"Vzz_1e21_V_per_m2": null}, "Ce2": {"Vzz_1e21_V_per_m2": null}, "Ce3": {"Vzz_1e21_V_per_m2": null}, "C": {"Vzz_1e21_V_per_m2": 0.54, "asymmetry": 0.16}, "Cl1": {"Vzz_1e21_V_per_m2": -2.29, "asymmetry": 0.42, "Vzz_axis": "at 73° to its shortest bond (to Ce)", "isotope": "35Cl", "quadrupole_coupling_size_MHz": 4.53, "highest_NQR_line_MHz": 2.33}, "Cl2": {"Vzz_1e21_V_per_m2": 2.61, "asymmetry": 0.23, "Vzz_axis": "at 20° to its shortest bond (to Ce)", "isotope": "35Cl", "quadrupole_coupling_size_MHz": 5.16, "highest_NQR_line_MHz": 2.6}, "Cl3": {"Vzz_1e21_V_per_m2": -2.66, "asymmetry": 0.64, "Vzz_axis": "at 73° to its shortest bond (to Ce)", "isotope": "35Cl", "quadrupole_coupling_size_MHz": 5.26, "highest_NQR_line_MHz": 2.8}, "Cl4": {"Vzz_1e21_V_per_m2": -2.48, "asymmetry": 0.69, "Vzz_axis": "at 70° to its shortest bond (to Ce)", "isotope": "35Cl", "quadrupole_coupling_size_MHz": 4.9, "highest_NQR_line_MHz": 2.64}, "Cl5": {"Vzz_1e21_V_per_m2": -2.48, "asymmetry": 0.26, "Vzz_axis": "at 65° to its shortest bond (to Ce)", "isotope": "35Cl", "quadrupole_coupling_size_MHz": 4.9, "highest_NQR_line_MHz": 2.48}}}, "structure": {"cell": {"a": 14.031, "b": 8.739, "c": 15.887, "beta": 97.55}, "sites": [["Ce", "8f", 0.1274, 0.0864, 0.437], ["Ce", "8f", 0.1423, 0.3555, 0.9538], ["Ce", "8f", 0.2178, 0.3727, 0.2026], ["C", "8f", 0.2293, 0.1187, 0.9292], ["Cl", "8f", 0.0182, 0.137, 0.5814], ["Cl", "8f", 0.0246, 0.3737, 0.0987], ["Cl", "8f", 0.1268, 0.0897, 0.2562], ["Cl", "8f", 0.1325, 0.3528, 0.7645], ["Cl", "8f", 0.2391, 0.3601, 0.4051]], "relaxed_in": "r²SCAN+U (U = 1 eV on Ce)", "starting_structure": "a calculated one from the Materials Project"}, "ground_state": {"method": "r²SCAN+U", "program": "dft", "energy_above_hull_meV_per_atom": 0, "magnetic_order": "ferromagnetic", "kind_of_order_is_decided_in_this_method": false}, "notes_on_the_results": {"notes": ["In 10²¹ V/m², Vzz comes out as −8.21 (asymmetry 0.69) at Ce1, +9.03 (asymmetry 0.98) at Ce2 and −8.58 (asymmetry 0.48) at Ce3. That isn't given as a value, since the f shell may be partly filled, and this calculation can't be relied on for which of its orbitals are filled.", "By Löwdin's projections, Cl2's p orbital along the axis of Vzz holds 1.80 electrons, and the two across it 1.85 each on average; Cl3's p orbital along the axis of Vzz holds 1.85 electrons, and the two across it 1.80 each on average; Cl5's p orbital along the axis of Vzz holds 1.85 electrons, and the two across it 1.80 each on average. These counts move charge from anions to cations, so they compare only between sites with like neighbours, and to about 0.03 electron. In our tests an imbalance of under 0.2 electron followed the gradient poorly.", "Where the asymmetry is near 1, Vzz's sign and axis say little.", "The remaining notes are on the crystal's structure and ground state.", "The magnetic order is undecided, since the runs disagree on how the lowest states rank.", "The electrons with a U may settle in several states, and this is the lowest that a search found in this cell."]}, "run_times": {"this_property": ["r²SCAN+U single point with electric field gradients (36 atoms, 42 k-points, spin-polarised): 11 min on 16 vCPUs (AMD EPYC).", "r²SCAN+U single point (36 atoms, 42 k-points, spin-polarised): 14 min on 16 vCPUs (AMD EPYC).", "Together these used 6.7 vCPU-hours."]}}